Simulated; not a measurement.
{"formula": "Ca2Si", "space_group": "Pnma", "property": "quasiparticle band gap", "method": {"name": "G₀W₀ from r²SCAN, without phonons or spin–orbit coupling", "program": "dft", "known_error": "In our tests on 44 semiconductors without heavy atoms, none an oxide, G₀W₀ from r²SCAN missed the measured band gap by 0.15 eV on average, and was more often too wide."}, "notes": ["The DFT code gives the quasiparticle levels, and our own scripts extrapolate them in plane waves and k-points and interpolate them onto a denser mesh of k-points."], "caution": "Some of these results are doubtful; see the notes after them.", "structure": {"cell": {"a": 7.619, "b": 4.815, "c": 9.007}, "sites": [["Ca", "4c", 0.0194, 0.25, 0.1776], ["Ca", "4c", 0.1537, 0.25, 0.5751], ["Si", "4c", 0.2534, 0.25, 0.8958]], "relaxed_in": "r²SCAN", "starting_structure": "a calculated one from the Materials Project"}, "values": {"band_gap_eV": 0.9, "gap_type": "direct", "valence_top_at": "Γ", "conduction_bottom_at": "Γ", "least_direct_gap_eV": 0.9, "numerical_error_eV": 0.06, "quasiparticle_weight_at_valence_top": 0.72, "quasiparticle_weight_at_conduction_bottom": 0.74, "gap_between_the_same_states_in_r²SCAN_eV": 0.54, "gap_between_the_same_states_with_bare_exchange_eV": 4.9}, "measured": ["Measured: band gap 0.9 eV (298 K, from conductivity slope or optical absorption edge, not stated which).", "Measured: band gap 0.9 eV (298 K)."], "ground_state": {"method": "r²SCAN", "program": "dft", "energy_above_hull_meV_per_atom": 0, "band_gap_eV": 0.54, "magnetic_order": "none"}, "notes_on_the_results": {"notes": ["Those differ slightly, which adds to the error of any difference between the runs, and can by itself fail a check.", "On 54 k-points, with the screening and the empty bands cut off at 100 eV, G₀W₀'s gap is an unconverged 0.87 eV. Extrapolating the mesh, from 24 and 54 points, changes that by +0.01 eV. Extrapolating the basis, by runs with harder PAW files and cutoffs of up to 260 eV on a coarser mesh, and by a remainder that is fitted to higher cutoffs in small cells, changes it by +0.01 eV. The numerical error is about ±0.06 eV, mostly from the basis."]}, "run_times": {"this_property": ["G₀W₀@r²SCAN quasiparticle energies with their ground state, 2 runs (12 atoms, 798 bands, 100 eV screening cutoff): 34 s (24 k-points) and 76 s (54 k-points) on 16 vCPUs (AMD EPYC).", "G₀W₀@r²SCAN quasiparticle energies with their ground state (12 atoms, 2 k-points, 798 bands, 100 eV screening cutoff): 14 s on 4 vCPUs (AMD EPYC).", "G₀W₀@r²SCAN quasiparticle energies with their ground state, 2 runs (12 atoms, 2 k-points): 96 s (855 bands, 105 eV screening cutoff) and 12 min (1,638 bands, 165 eV screening cutoff) on 4 vCPUs (AMD EPYC).", "G₀W₀@r²SCAN quasiparticle energies with their ground state (12 atoms, 2 k-points, 3,194 bands, 260 eV screening cutoff): 9.5 min on 16 vCPUs (AMD EPYC).", "r²SCAN single point with band energies (12 atoms, 72 k-points, bands at 18 k-points): 10 s on 4 vCPUs (AMD EPYC).", "Together these used 3.9 vCPU-hours."]}}